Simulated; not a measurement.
{"formula": "La3Co2Cu", "space_group": "P2_1/c", "property": "orbital make-up of the electronic states", "method": {"name": "r²SCAN, with Löwdin's projections of the states", "program": "our DFT code", "known_error": "In our tests on 61 crystals, our DFT code and VASP agreed within 0.05 eV on a centre and 1 point on a share nine times in ten, but another choice of orbitals often changes a share by 10 to 60% of itself, and typically moves a centre by 0.1 eV, or by 0.3 for an early metal's d and 0.7 for a metal's p."}, "notes": ["Our DFT code projects the states on free atoms' orbitals, made orthogonal by Löwdin's method, and our own script averages over energy, so counts and shares are approximate.", "A shell's centre is the mean energy of the middle 80% of its filled states, over all its element's atoms, and its marks are the means around their 10% and 90% points. Its count includes its share of the bonds, so a formally empty shell has one too.", "Energies are from the Fermi level, and states are counted down to −12 eV, or −17 for La 5d. A shell may have gaps between its marks, so its centre is a mean and needn't be a level. Weight in a distant band can pull a mark far out, and the centre too.", "Densities of states are of both spins, and are converged to about 5%, except beside narrow peaks and in dips. Those at the Fermi level are averaged over about 0.1 eV, so beside a steep edge they take in its tail.", "The rest of the states lies in shells that aren't named, such as most elements' outer s, or in no orbital, as between the atoms. Most metals' empty p shells aren't projected on, so their neighbours' counts and shares take in part of that weight.", "The d shell of La is wide enough to take in part of the neighbours' states, so its weight in the filled states and at the Fermi level can be too high.", "The f shell of La is empty in the free atom, so its count is mixed in from other states, and its weight in the filled states and at the Fermi level depends much on the projection.", "The remaining notes are on the crystal's structure and ground state.", "r²SCAN puts the magnetic metals Cr, Fe and Co too low in energy beside many of their compounds, so one that has been made can seem unstable, most of all where that element is among its competing phases."], "values": {"filled_shells": {"La 5d": {"electrons_per_atom": 2.4, "centre_eV": -1.92, "lower_mark_eV": -3.6, "upper_mark_eV": -0.4}, "La 4f": {"electrons_per_atom": 0.2, "centre_eV": -1.44, "lower_mark_eV": -2.8, "upper_mark_eV": -0.4}, "Co 3d": {"electrons_per_atom": 7.9, "centre_eV": -1.58, "lower_mark_eV": -2.5, "upper_mark_eV": -0.8}, "Cu 3d": {"electrons_per_atom": 9.7, "centre_eV": -3.15, "lower_mark_eV": -3.4, "upper_mark_eV": -2.4}}, "states_at_the_fermi_level_per_eV_per_atom": 0.63, "mean_states_per_eV_per_atom_in_ranges_from_the_fermi_level": {"−1.5 to 0 eV": 1.3, "−0.3 to 0 eV": 0.67, "0 to 0.3 eV": 0.7, "0 to 1.5 eV": 1.03}, "shares_at_the_fermi_level_percent": {"La 5d": 48, "Co 3d": 28, "La 4f": 5, "Cu 3d": 2, "the rest": 18}, "states_at_the_fermi_level_per_eV_per_atom_of_its_element": {"La 5d": 0.6, "La 4f": 0.059, "Co 3d": 0.52, "Cu 3d": 0.077}}, "structure": {"cell": {"a": 5.995, "b": 11.646, "c": 8.394, "beta": 109.31}, "sites": [["La", "4e", 0.2056, 0.2323, 0.3452], ["La", "4e", 0.2082, 0.5852, 0.9765], ["La", "4e", 0.2899, 0.5436, 0.5838], ["Co", "4e", 0.1598, 0.5076, 0.2907], ["Co", "4e", 0.3685, 0.1396, 0.6579], ["Cu", "4e", 0.3656, 0.7005, 0.3107]], "relaxed_in": "r²SCAN", "starting_structure": "a calculated one from the Alexandria database"}, "ground_state": {"method": "r²SCAN", "program": "our DFT code", "energy_above_hull_meV_per_atom": 95, "magnetic_order": "none"}, "notes_on_the_results": {"notes": ["Within 1.5 eV of the Fermi level the density of states, per eV and atom and averaged over about 0.1 eV, is highest (2.04) at the lower end of that range. Within 1.5 eV of the Fermi level it is lowest (0.61) at −0.05 eV."]}, "run_times": {"this_property": ["Our DFT code, r²SCAN single point with density of states (24 atoms, 105 k-points, 648-point k-mesh for the density of states): 13 min on 16 vCPUs (Intel Xeon)."]}}